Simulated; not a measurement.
{"step": "Si–H + H₂S → Si–SH + H₂", "site": "a dangling bond on Si, backed by one Ge, one O and one Si", "place": "0.6 Å into the Si₀.₇₅Ge₀.₂₅ from interface 1, the upper (001) face of Si₀.₇₅Ge₀.₂₅ under SiO₂", "stack": "HfO₂/SiO₂ on Si₀.₇₅Ge₀.₂₅(001)", "series": ["a molecule that takes the H off one passivated site (at H102, a dangling bond on Si, backed by one Ge, one O and one Si) in a stack of HfO₂/SiO₂ on Si₀.₇₅Ge₀.₂₅(001), by the molecule", "the step X–H + H₂S → X–SH + H₂ (X is the site's own atom), at the dangling bonds in a stack of HfO₂/SiO₂ on Si₀.₇₅Ge₀.₂₅(001)"], "model": "The clean cell has 289 atoms and is 10.9 × 10.9 Å in the plane. It repeats 16 Å of Si₀.₇₅Ge₀.₂₅, 6 Å of amorphous SiO₂, 10 Å of amorphous HfO₂ and 6 Å of amorphous SiO₂, with no vacuum. The cell is a periodic stack of 16 Å of Si₀.₇₅Ge₀.₂₅(001), at Si's r²SCAN lattice in the plane, and 10 Å of amorphous HfO₂, of about 9.5 g/cm³, with 6 Å of amorphous SiO₂ between them on each side. The alloy is ordered, and its outermost plane on each face is all Si. The channel's two faces have 24 Si–O and 4 Si–H bonds, and 2 Si–Si between their own atoms. The film has just enough oxygen to close every shell. The learned potentials NEP89 and PET-MAD melted the film and cooled it over about 160 ps, with restraints that kept the faces' chosen bonds, the layers and a small dipole, and kept it from crystallising. It was chosen from several such quenches for a clean gap and a weak field in the channel, in r²SCAN, as HfO₂/SiO₂ on Si(001), whose elements were then changed. r²SCAN made and undid 12 defects in it, to let it settle, and relaxed its atoms and its period. A real interface has many local structures, and this is only one model.", "method": "Plane-wave PAW DFT in our DFT code, with waves that fade out about a cutoff of 510 eV and end at 561, the one k-point (¼, ¼, ¼) and 0.01 eV of Gaussian smearing. A model of springs sketched routes for this step, with its possible partners and the sides from which they meet. A learned potential followed those, and proposed 4 routes. The meta-GGA r²SCAN took a single point at each one's top, and relaxed the ends of each, with all atoms free in a fixed lattice. It ran a climbing-image nudged elastic band of five inner images on 3 of them, and the one with about the lowest top is given, with a preference for the named bonds and for low ends. The screened hybrid HSE06 then relaxed that route's ends and band again. The values in the double range-separated hybrid HISS are single points on HSE06's structures. The values in r²SCAN+rVV10 and the GGA RPBE are single points on r²SCAN's structures. The periodic images of each stage's fitted dipole are removed by this study's own model of layered dielectrics. Every functional's start, top and end were solved with a search for lower electronic states. This is one step at one site of one model, and another mechanism can be lower. The energies have no vibrations, tunnelling or temperature.", "known_errors": "Against 10 measured activation energies of H₂'s reaction with dangling bonds and of the H's loss, with zero-point terms, HSE06 was 0.35 eV off on average (16% of their size). That missed our marks, but beat predicting no change between like cases. The others' mean misses were: HISS 0.36 eV (17%), r²SCAN 0.39 eV (18%). At the Si and Ge of a channel, its barriers counted from H₂ in the gas were on average 0.33 eV too low (21%), and its energies to free an H atom 0.48 eV too high (18%). Some of the measured barriers count from H₂ dissolved in the oxide, which could move that first error by 0.1 eV (6%) either way. Those are all in Si, SiGe, SiC or SiO₂, and no other material's, passivant's or step's energy was checked. In 162 cases drawn at random, a wider search from another seed found a top over 0.1 eV lower in r²SCAN for 11, by up to 1.05 eV (65% of its barrier). In 124 cases, VASP's r²SCAN barrier on the same structures differed by 0.01 eV on average (0.9%).", "notes": ["In HSE06 the molecule starts bonded to Hf140, 0.74 eV under the separated parts, so the barrier from the start includes freeing it from there.", "In HSE06 and r²SCAN the program warned that an end may lie above its minimum, which would make the barrier from it too low.", "In r²SCAN another route's start, with the reactants placed otherwise, lies 0.08 eV under this one's, so the barrier from there is that much higher.", "In r²SCAN another route's end, with the products placed otherwise, lies 0.13 eV under this one's, so the barrier from there is that much higher."], "conventions": "The reaction energy is the end's less the start's. Each is this route's own local minimum, with the reactants or the products side by side, and their lowest form can lie well under it. Atoms keep their numbers in the clean stack, but for added ones and the site's own H, which follow those, and z runs across the layers. Each near atom is given in one periodic image, so a bond may cross the cell's edge. An IAO charge is an atom's charge in our DFT code's intrinsic atomic orbitals.", "bonds_in_HSE06": {"broken": ["Si91–H290", "Hf140–S291", "S291–H293"], "formed": ["Si91–S291", "H290–H293"]}, "barrier_eV": {"HSE06": 3.52, "HISS": 3.72, "r²SCAN": 3.5, "r²SCAN+rVV10": 3.48, "RPBE": 3.63}, "reverse_barrier_eV": {"HSE06": 2.34, "HISS": 2.5, "r²SCAN": 2.22, "r²SCAN+rVV10": 2.23, "RPBE": 2.16}, "reaction_energy_eV": {"HSE06": 1.18, "HISS": 1.23, "r²SCAN": 1.27, "r²SCAN+rVV10": 1.25, "RPBE": 1.47}, "eV over the neutral passivated site alone and H₂S in the gas": {"start": {"HSE06": -0.74, "HISS": -0.84, "r²SCAN": -0.99, "r²SCAN+rVV10": -1.33, "RPBE": -0.22}, "top": {"HSE06": 2.78, "HISS": 2.88, "r²SCAN": 2.5, "r²SCAN+rVV10": 2.14, "RPBE": 3.41}, "end": {"HSE06": 0.44, "HISS": 0.38, "r²SCAN": 0.28, "r²SCAN+rVV10": -0.09, "RPBE": 1.25}}, "agreement_of_the_functionals": {"spread_of_the_barrier": "0.24 eV, or 7% of HSE06's barrier", "all_give_the_reaction_energy_one_sign": true}, "paths": {"HSE06": {"distance_along_it_angstrom": [0.0, 2.14, 4.01, 8.34, 12.89, 18.34, 22.56], "uncorrected_energy_eV": [0.0, 0.03, 0.47, 1.49, 3.51, 1.35, 1.17], "lengths_angstrom": {"Si91–H290": [1.48, 1.48, 1.48, 1.48, 1.6, 5.09, 6.6], "Si91–S291": [6.68, 6.84, 6.78, 4.88, 2.48, 2.13, 2.13], "Hf140–S291": [2.72, 2.7, 2.66, 4.53, 7.27, 7.35, 7.37], "H290–H293": [5.81, 5.75, 5.18, 2.47, 1.01, 0.74, 0.74], "S291–H293": [1.34, 1.35, 1.33, 1.34, 1.59, 5.09, 6.12]}}, "r²SCAN": {"distance_along_it_angstrom": [0.0, 2.62, 5.01, 10.28, 13.96, 17.7, 19.45], "uncorrected_energy_eV": [0.0, -0.04, 0.08, 1.78, 3.49, 1.47, 1.26], "lengths_angstrom": {"Si91–H290": [1.48, 1.48, 1.48, 1.47, 1.6, 3.92, 4.86], "Si91–S291": [6.66, 6.69, 6.52, 4.4, 2.48, 2.13, 2.13], "Hf140–S291": [2.72, 2.71, 2.73, 5.07, 7.24, 7.38, 7.33], "H290–H293": [5.78, 4.74, 5.19, 2.11, 1.02, 0.73, 0.74], "S291–H293": [1.35, 1.35, 1.34, 1.34, 1.58, 3.9, 4.95]}}}, "hydrogen's_vibrations_in_r²SCAN": {"moving_atoms_with_all_others_held": ["H290", "H293"], "harmonic_modes_per_cm": {"start": [486, 681, 796, 824, 2198, 2628], "top": ["638i", 655, 1039, 1298, 1559, 1857], "end": [119, 273, 351, 399, 566, 4461]}, "zero_point_energy_to_add_eV": {"barrier": {"H": -0.075, "D": -0.053}, "reverse_barrier": {"H": 0.015, "D": 0.01}, "reaction_energy": {"H": -0.089, "D": -0.063}}}, "rates": {"about": "Estimates as (kT/h) exp(−barrier/kT), with any zero-point term above, and with no entropy or tunnelling. They are for atoms that already lie as at that end, so the supply of a reactant isn't in them. A barrier under 0.15 eV has none, nor has a path with no top between its ends, or an end that is held or that lies over a dip. The isotope ratio is from the harmonic partition functions of the modes above. An error of 0.1 eV is a factor of 18 at 125 °C, and of 6 at 400 °C.", "forward at 125 °C": {"log10_per_second": {"HSE06": -30.7, "HISS": -33.2, "r²SCAN": -30.4, "r²SCAN+rVV10": -30.2, "RPBE": -32.1}, "spread_in_decades": 3.0, "rate_over_that_with_D_for_every_moving_H": 2.3}, "forward at 400 °C": {"log10_per_second": {"HSE06": -12.6, "HISS": -14.1, "r²SCAN": -12.5, "r²SCAN+rVV10": -12.3, "RPBE": -13.5}, "spread_in_decades": 1.8, "rate_over_that_with_D_for_every_moving_H": 1.9}, "reverse at 125 °C": {"log10_per_second": {"HSE06": -16.9, "HISS": -18.9, "r²SCAN": -15.4, "r²SCAN+rVV10": -15.5, "RPBE": -14.6}, "spread_in_decades": 4.3, "rate_over_that_with_D_for_every_moving_H": 2.0}, "reverse at 400 °C": {"log10_per_second": {"HSE06": -4.5, "HISS": -5.7, "r²SCAN": -3.6, "r²SCAN+rVV10": -3.7, "RPBE": -3.1}, "spread_in_decades": 2.6, "rate_over_that_with_D_for_every_moving_H": 2.0}}, "electrons_in_HSE06": {"gap of Si₀.₇₅Ge₀.₂₅, eV": 0.91, "start": {"iao_charges": {"H290": -0.1, "S291": -0.03, "H292": 0.15, "H293": 0.15, "Si91": 0.69}}, "top": {"iao_charges": {"H290": -0.1, "S291": -0.28, "H292": 0.12, "H293": 0.14, "Si91": 0.76}}, "end": {"iao_charges": {"H290": -0.01, "S291": -0.26, "H292": 0.12, "H293": 0.0, "Si91": 0.75}}}, "ends_in_HSE06": {"start": [{"atom": "H290", "bonds_angstrom": {"Si91": 1.476}}, {"atom": "S291", "bonds_angstrom": {"H293": 1.343, "H292": 1.346, "Hf140": 2.722}, "bond_angles_degrees": [93.3, 94.0, 95.8]}, {"atom": "H292", "bonds_angstrom": {"S291": 1.346}}, {"atom": "H293", "bonds_angstrom": {"S291": 1.343}}, {"atom": "Si91", "bonds_angstrom": {"H290": 1.476, "O97": 1.658, "Si88": 2.32, "Ge81": 2.338}, "bond_angles_degrees": [107.0, 107.5, 107.8, 110.2, 111.4, 113.1]}], "end": [{"atom": "H290", "bonds_angstrom": {"H293": 0.742}}, {"atom": "S291", "bonds_angstrom": {"H292": 1.333, "Si91": 2.129}, "bond_angles_degrees": [104.2]}, {"atom": "H292", "bonds_angstrom": {"S291": 1.333}}, {"atom": "H293", "bonds_angstrom": {"H290": 0.742}}, {"atom": "Si91", "bonds_angstrom": {"O97": 1.659, "S291": 2.129, "Si88": 2.31, "Ge81": 2.33}, "bond_angles_degrees": [89.8, 107.6, 109.5, 110.5, 116.7, 122.5]}]}, "near_atoms_in_HSE06_angstrom": {"start": {"H293": [4.57, 3.26, 1.82], "H290": [-0.37, 0.92, -0.15], "S291": [3.5, 3.14, 2.63], "Si91": [-1.13, 0.31, -1.27], "H292": [3.06, 4.38, 2.36], "O272": [-0.07, -0.9, 1.76], "O101": [1.9, -1.6, 0.09], "O129": [-1.97, 1.04, 1.69], "Si217": [-1.53, -0.39, 2.33], "Ge81": [0.41, -0.82, -2.61], "O97": [-2.23, -0.79, -0.72], "Si88": [-2.31, 1.96, -2.41], "Si175": [-2.25, 2.62, 1.88], "O205": [-0.83, 3.39, 1.88], "O106": [3.98, 0.51, 0.4], "Si94": [-3.33, -1.94, -1.17], "O103": [1.3, 3.79, 0.31], "O107": [-3.15, 3.17, 0.64], "Si275": [0.1, 4.5, 1.17], "O105": [-3.83, -2.73, 0.17], "Si96": [-3.79, 2.94, -0.86], "Si251": [-4.16, -2.19, 1.66], "O99": [-5.0, 1.88, -0.6], "Si254": [0.91, -4.13, 3.2], "O100": [-0.87, 5.38, 0.21], "O169": [4.85, 0.58, 2.96], "O214": [0.82, 5.38, 2.32], "O289": [-4.54, -3.36, 2.66], "H104": [4.12, -4.95, 0.3], "Ge87": [-5.01, 4.63, -2.14], "O173": [3.0, 3.33, 5.72], "Hf140": [4.79, 3.88, 4.91], "O201": [5.54, 5.24, 3.69]}, "top, those over 0.1 Å from the start": {"H293": [0.0, 0.0, 0.0], "H290": [-0.66, -0.75, -0.07], "S291": [0.73, 1.35, -0.41], "Si91": [-1.22, 0.1, -1.3], "H292": [0.25, 1.86, 0.73], "O272": [0.05, -0.97, 1.98], "O129": [-1.84, 0.97, 1.66], "Si217": [-1.45, -0.44, 2.39], "O97": [-2.61, -0.74, -0.95], "Si94": [-3.54, -2.04, -1.25], "O103": [1.43, 4.02, 0.39], "O169": [4.82, 0.68, 2.99], "O214": [0.71, 5.37, 2.48], "H104": [4.2, -4.89, 0.28], "O173": [3.02, 3.34, 5.6], "Hf140": [4.86, 3.92, 4.99]}, "end, those over 0.1 Å from the start": {"H293": [-3.73, -5.55, 0.93], "H290": [-4.29, -5.08, 0.78], "S291": [0.53, 1.11, -0.27], "Si91": [-1.08, 0.27, -1.38], "H292": [-0.06, 1.95, 0.58], "O272": [-0.08, -1.01, 1.82], "Ge81": [0.44, -0.91, -2.69], "O103": [1.4, 3.92, 0.38], "O169": [4.78, 0.69, 2.98], "O214": [0.75, 5.4, 2.43], "O173": [3.0, 3.36, 5.58], "Hf140": [4.84, 3.93, 4.99]}}, "other_routes_in_r²SCAN": ["Its top lies 0.11 eV over the given one's.", "Its top lies 0.22 eV over the given one's."], "run_times": ["r²SCAN relaxation in our DFT code (289 atoms): 197 s on 16 vCPUs (AMD EPYC).", "r²SCAN single point with a search for lower states in our DFT code, 4 runs (289 to 292 atoms): 242 to 493 s each on 32 vCPUs (AMD EPYC, Intel Xeon).", "sketches of the reaction's routes from a model of springs: 5 s on 2 vCPUs (AMD EPYC).", "searches for saddles and their ends with a learned potential, and not DFT (292 atoms): 174 s on one shared H100.", "r²SCAN single point in our DFT code, 4 runs (292 atoms): 82 to 192 s each on 16 vCPUs (AMD EPYC, Intel Xeon).", "r²SCAN relaxation of a reaction's end in our DFT code, 8 runs (292 atoms): 282 to 945 s each on 16 vCPUs (AMD EPYC, AMD EPYC 9755, Intel Xeon).", "r²SCAN elastic band in our DFT code, 3 runs (292 atoms): 2,167 to 3,543 s each on 32 vCPUs (AMD EPYC, Intel Xeon).", "HSE06 relaxation in our DFT code (289 atoms): 642 s on 32 vCPUs (AMD EPYC).", "HSE06 single point with a search for lower states in our DFT code (289 atoms): 87 s on one H200.", "HSE06 relaxation of a reaction's end in our DFT code, 2 runs (292 atoms): 966 to 1,186 s each on 32 vCPUs (AMD EPYC, Intel Xeon).", "HSE06 elastic band in our DFT code (292 atoms): 364 s on one H100.", "HSE06 single point with a search for lower states in our DFT code, 3 runs (292 atoms): 81 to 82 s each on one H100.", "HISS single point with a search for lower states in our DFT code, 4 runs (289 to 292 atoms): 100 to 105 s each on one H100.", "RPBE single point with a search for lower states in our DFT code, 4 runs (289 to 292 atoms): 91 to 408 s each on 32 vCPUs (AMD EPYC, Intel Xeon).", "r²SCAN+rVV10 single point with a search for lower states in our DFT code, 4 runs (289 to 292 atoms): 119 to 178 s each on 32 vCPUs (AMD EPYC, Intel Xeon).", "r²SCAN displacements of hydrogen in our DFT code, 3 runs (292 atoms): 874 to 1,931 s each on 16 vCPUs (AMD EPYC, Intel Xeon)."]}